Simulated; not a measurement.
{"formula": "C26H28N6O4S2", "space_group": "P-1", "property": "band gap", "method": {"name": "HSE06, without phonons or spin–orbit coupling, but for the values that name the coupling", "program": "dft", "known_error": ""}, "notes": ["HSE06's band edges were sought on its k-mesh, at points where the ground state's bands lie at or near their edges, and where its own levels pointed to a narrower gap. So a place that symmetry doesn't fix is usually taken from those bands, and is only rough.", "Coordinates of k are in the reciprocal axes of the conventional cell."], "values": {"band_gap_eV": 3.8, "gap_type": "indirect, but nearly direct", "valence_top_at": "zone-boundary point k = (0.5, 0, 0)", "conduction_bottom_at": "zone-boundary point k = (0, 0.5, −0.5)", "least_direct_gap_eV": 3.82, "least_direct_gap_at": "near k = (0.23, 0.39, −0.39)", "band_gap_with_spin_orbit_eV": 3.8}, "structure": {"cell": {"a": 7.28, "b": 8.85, "c": 10.057, "alpha": 89.62, "beta": 73.5, "gamma": 78.5}, "sites": [["C", "2i", 0.0114, 0.4761, 0.0684], ["C", "2i", 0.056, 0.4043, 0.3236], ["C", "2i", 0.1168, 0.6102, 0.7036], ["C", "2i", 0.1395, 0.5741, 0.8335], ["C", "2i", 0.175, 0.0507, 0.1122], ["C", "2i", 0.2013, 0.4483, 0.2175], ["C", "2i", 0.2042, 0.1975, 0.6703], ["C", "2i", 0.2147, 0.0521, 0.482], ["C", "2i", 0.2745, 0.6545, 0.5879], ["C", "2i", 0.3619, 0.2594, 0.5974], ["C", "2i", 0.3711, 0.1073, 0.3992], ["C", "2i", 0.3956, 0.7759, 0.1434], ["C", "2i", 0.4485, 0.2138, 0.4572], ["H", "2i", 0.0761, 0.3818, 0.4249], ["H", "2i", 0.0847, 0.051, 0.2195], ["H", "2i", 0.0898, 0.1187, 0.051], ["H", "2i", 0.134, 0.2326, 0.7794], ["H", "2i", 0.1547, 0.9682, 0.4379], ["H", "2i", 0.2723, 0.5797, 0.8598], ["H", "2i", 0.3087, 0.0927, 0.1047], ["H", "2i", 0.3079, 0.7687, 0.2504], ["H", "2i", 0.3392, 0.4567, 0.2352], ["H", "2i", 0.3575, 0.7696, 0.7314], ["H", "2i", 0.4167, 0.34, 0.6479], ["H", "2i", 0.4352, 0.0686, 0.2912], ["H", "2i", 0.4684, 0.6607, 0.0969], ["H", "2i", 0.5023, 0.8484, 0.1378], ["O", "2i", 0.2886, 0.6213, 0.4668], ["O", "2i", 0.3655, 0.8566, 0.8956], ["N", "2i", 0.1289, 0.0953, 0.6164], ["N", "2i", 0.1813, 0.4843, 0.0929], ["N", "2i", 0.3947, 0.7322, 0.629], ["S", "2i", 0.2357, 0.8555, 0.0428]], "relaxed_in": "r²SCAN+rVV10", "starting_structure": "a measured one from the Crystallography Open Database"}, "ground_state": {"method": "r²SCAN+rVV10", "program": "dft", "energy_above_hull_meV_per_atom": 217, "band_gap_eV": 2.88, "magnetic_order": "none"}, "notes_on_the_results": {"notes": ["Spin–orbit coupling doesn't change the gap in r²SCAN on this structure, and so is taken not to change HSE06's."]}, "run_times": {"this_property": ["HSE06 single point with band energies (66 atoms, 18 k-points, bands at 8 k-points): 26 s on 32 vCPUs (AMD EPYC).", "r²SCAN single point, 2 runs (66 atoms): 12 s (18 k-points) and 12 s (75 k-points) on 16 vCPUs.", "r²SCAN single point with band energies, 2 runs (66 atoms, 18 k-points): 17 s (bands at 97 k-points) and 24 s (bands at 96 k-points) on 16 vCPUs (AMD EPYC).", "r²SCAN+SOC single point with band energies (66 atoms, 18 k-points, with a search for the band edges over many further k-points): 73 s on 16 vCPUs (Intel Xeon).", "Together these used 51 vCPU-minutes.", "Of these, the runs added for a study of the band edges with spin–orbit coupling (methods run: r²SCAN, r²SCAN+SOC) used 37 vCPU-minutes.", "A calculation may also rest on runs that weren't added for it."]}}